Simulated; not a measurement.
{"formula": "Y3CS2", "space_group": "C2/m", "property": "band gap", "method": {"name": "HSE06, without phonons or spin–orbit coupling", "program": "dft", "known_error": "In our tests HSE06 closed several narrow gaps, of up to 0.3 eV, and an optical one of 0.75 eV. A zero can also be false where the real crystal has a lower symmetry."}, "notes": ["The calculation keeps the crystal's symmetry, so it could miss a gap that needs orbitals or charges to order, or atoms to pair."], "values": {"band_gap_eV": 0.0}, "structure": {"cell": {"a": 6.572, "b": 11.367, "c": 6.708, "beta": 109.09}, "sites": [["Y", "4i", 0.2839, 0, 0.7802], ["Y", "8j", 0.2472, 0.3212, 0.7785], ["C", "4g", 0, 0.3326, 0], ["S", "2a", 0, 0, 0], ["S", "2d", 0, 0.5, 0.5], ["S", "4h", 0, 0.1608, 0.5]], "relaxed_in": "r²SCAN", "starting_structure": "a guess, made by putting other elements into another crystal's structure, and relaxing or resizing it with learned potentials"}, "ground_state": {"method": "r²SCAN", "program": "dft", "energy_above_hull_meV_per_atom": 0, "band_gap_eV": 0.0, "magnetic_order": "none"}, "run_times": {"this_property": ["HSE06 single point with band energies (12 atoms, 4×4×4 k-mesh, bands at 6 k-points): 20 s on 16 vCPUs (AMD EPYC)."]}}